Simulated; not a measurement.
{"formula": "Ba2Pd2Zn3", "space_group": "C2/m", "property": "relaxed structure and formation energy", "method": {"name": "r²SCAN", "program": "dft", "known_error": "On alloys and other crystals with few anions or none in our tests, it missed measured formation enthalpies by 0.05 eV per atom and volumes by 1.5% on average. Its competing phases and elements may have used any of our builds. Put on one zero, their energies agreed within 0.13 meV per atom in nine of ten, but about one magnetic run in fifty ended in another state."}, "notes": ["A learned potential took the relaxation's first steps, and DFT finished it. No distortion of lower symmetry was looked for, except any that an order of spins or orbitals brings, so the crystal may be unstable against one.", "The hull is built from a list of measured and predicted phases of these elements, in the same method. Most of those were relaxed by a learned potential and then loosely by DFT, which in a few left the potential's cell as it was.", "In our tests the cohesive energies of 22 transition metals missed by 0.4 eV per atom on average, and a compound carries its elements' errors in proportion.", "The states at the Fermi level are averaged over about 0.1 eV.", "A label such as Zn1 counts that element's sites, in the structure's order.", "The formation energy is relative to bcc Ba, fcc Pd (ferromagnetic in r²SCAN, unlike the real metal; the moments lower that metal by about 10 meV per Pd atom) and hcp Zn.", "Our list of phases has no other structure of this formula, so none was compared."], "values": {"formation_energy_eV_per_atom": -0.483, "energy_above_hull_meV_per_atom": 20, "cohesive_energy_eV_per_atom": 2.87, "band_gap_eV": 0.0, "states_at_fermi_level_per_eV_per_atom": 0.46, "unenhanced_sommerfeld_coefficient_mJ_per_K2_per_mol_of_atoms": 1.08, "density_g_per_cm3": 6.87, "volume_Å3_per_atom": 23.62, "magnetic_order": "none", "dimensions_of_bonding": 3, "is_polar": false, "nearest_neighbours_Å": {"Pd–Zn": 2.59, "Ba–Pd": 3.11}, "neighbours": {"Ba": "4 Pd (1 at 3.11, 2 at 3.38 and 1 at 3.61 Å), 8 Zn at 3.30 to 3.70 Å and 1 Ba at 3.70 Å", "Pd": "5 Zn (2 at 2.59, 2 at 2.65 and 1 at 2.73 Å), 1 Pd at 3.09 Å and 4 Ba (1 at 3.11, 2 at 3.38 and 1 at 3.61 Å)", "Zn1": "4 Pd at 2.59 Å, 2 Zn at 3.01 Å and 6 Ba (4 at 3.64 and 2 at 3.70 Å)", "Zn2": "3 Pd (2 at 2.65 and 1 at 2.73 Å), 3 Zn (2 at 2.69 and 1 at 3.01 Å) and 5 Ba (1 at 3.30, 2 at 3.43 and 2 at 3.66 Å)"}, "lowest_mixture_of_other_formulas": [{"formula": "BaPdZn2", "space_group": "Cmcm", "share_of_atoms": 0.571, "formation_energy_eV_per_atom": -0.471, "structure_is_from": "OQMD"}, {"formula": "BaPdZn", "space_group": "P6_3/mmc", "share_of_atoms": 0.429, "formation_energy_eV_per_atom": -0.546, "structure_is_from": "OQMD"}], "energy_above_that_mixture_meV_per_atom": 20}, "structure": {"cell": {"a": 11.486, "b": 4.153, "c": 7.906, "beta": 118.74}, "sites": [["Ba", "4i", 0.3668, 0, 0.2455], ["Pd", "4i", 0.3775, 0, 0.7968], ["Zn", "2a", 0, 0, 0], ["Zn", "4i", 0.165, 0, 0.4331]], "relaxed_in": "r²SCAN", "before_relaxation": {"source": "a calculated one from the Alexandria database", "space_group": "C2/m", "cell": {"a": 11.59, "b": 4.229, "c": 7.896, "beta": 118.2}, "sites": [["Ba", "4i", 0.3658, 0, 0.2434], ["Pd", "4i", 0.3747, 0, 0.7975], ["Zn", "2a", 0, 0, 0], ["Zn", "4i", 0.1617, 0, 0.4316]]}}, "notes_on_the_results": {"notes": ["The relaxed crystal is itself among the listed phases, one from Alexandria.", "No lower state came from starting with parallel spins."]}, "run_times": {"relaxation_and_ground_state": ["The learned potential PET-MAD, first guess at the structure, which DFT may not use (7 atoms): 15 s on 4 vCPUs (AMD EPYC).", "r²SCAN single point, 4 runs (7 atoms): from 12 s (200 k-points, light settings) to 27 s (200 k-points, spin-polarised, light settings) on 4 vCPUs (AMD EPYC), summing to 73 s.", "r²SCAN single point (7 atoms, 576 k-points): 12 s on 16 vCPUs (AMD EPYC).", "r²SCAN relaxation, 2 runs (7 atoms): 12 s (240 k-points, 6 steps) and 15 s (576 k-points, 4 steps) on 16 vCPUs (AMD EPYC).", "r²SCAN single point with band energies (7 atoms, 288 k-points, bands at 386 k-points): 7 s on 16 vCPUs (AMD EPYC).", "Together these used 18 vCPU-minutes."]}}